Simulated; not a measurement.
{"formula": "Cu3Mn4ThO12", "space_group": "Im-3", "property": "magnetic ground state among collinear orders", "method": {"name": "r²SCAN+U (U = 3 eV on Cu and 1.7 eV on Mn)", "program": "dft", "known_error": "On oxides and halides with a U in our tests, it told rightly whether a magnet has a net moment or is an antiferromagnet in 158 of 184, missed measured ordered moments by 0.3 μB on average, and gave an order to 10 of 11 that really have none. Its competing phases and elements may have used one too. Put on one zero, their energies agreed within 0.13 meV per atom in nine of ten, but about one magnetic run in fifty ended in another state."}, "notes": ["The moments are spins alone, and a site's is that within a sphere whose radius is about 0.4 of its atom's shortest bond.", "The values with spin–orbit coupling rest on a further run, with no atom moved and the spins started along c. All the others leave it out.", "The polarisation is averaged over about 0.1 eV."], "caution": "Some of these results are doubtful; see the notes after them.", "structure": {"cell": {"a": 7.365}, "sites": [["Cu", "6b", 0, 0.5, 0.5], ["Mn", "8c", 0.25, 0.25, 0.25], ["Th", "2a", 0, 0, 0], ["O", "24g", 0, 0.1775, 0.2979]], "relaxed_in": "r²SCAN+U (U = 3 eV on Cu and 1.7 eV on Mn)", "starting_structure": "a measured one from the Crystallography Open Database"}, "values": {"magnetic_order": "ferrimagnetic", "kind_of_order_is_decided_in_this_method": true, "net_moment_μB_per_formula_unit": 11.0, "magnetisation_T": 0.64, "site_moments_μB": {"Cu": -0.66, "Mn": 3.12, "O": -0.1}, "spin_polarisation_at_fermi_level_percent": 100, "whole_band_gap_of_the_insulating_spin_eV": 2.62, "with_spin_orbit": {"sizes_of_spin_moments_μB": {"Cu": 0.66, "Mn": 3.11}, "net_spin_moment_μB_per_formula_unit": 11.0}, "without_it_on_the_same_k_points": {"sizes_of_spin_moments_μB": {"Cu": 0.66, "Mn": 3.12}, "net_spin_moment_μB_per_formula_unit": 11.0}, "list_of_orders": [{"order": "the ground state's order (spins opposed in all of the Cu–Mn pairs at 3.20 Å and none of the Mn–Mn pairs at 3.69 Å)", "energy_meV_per_magnetic_atom": -51}, {"order": "spins opposed in 2/3 of the Cu–Mn pairs at 3.20 Å and none of the Mn–Mn pairs at 3.69 Å", "energy_meV_per_magnetic_atom": -36}, {"order": "spins opposed in 1/3 of the Cu–Mn pairs at 3.20 Å and none of the Mn–Mn pairs at 3.69 Å", "energy_meV_per_magnetic_atom": -19.1}, {"order": "parallel spins", "energy_meV_per_magnetic_atom": 0}, {"order": "spins opposed in half of the Cu–Mn pairs at 3.20 Å and all of the Mn–Mn pairs at 3.69 Å", "energy_meV_per_magnetic_atom": 133}]}, "measured": ["Measured: saturation moment per atom 0.47 μB (perovskite-like, powder, neutron diffraction).", "Measured: saturation moment per atom 0.45 μB.", "Measured: saturation moment per atom 0.645 μB (distorted perovskite, NaMn7O12 type, 4.2 K, magnetisation isotherms)."], "ground_state": {"method": "r²SCAN+U", "program": "dft", "energy_above_hull_meV_per_atom": 0}, "notes_on_the_results": {"notes": ["By their coarse meshes of k-points, the list's energies can be several meV off.", "Spins are opposed in all of the Cu–Mn pairs at 3.19 Å and in none of the Cu–Cu pairs at 3.68 Å. The pairs that O bridges at over 140° are Mn–O–Mn at 3.68 Å (142°), all parallel.", "This is the lowest state found from 14 collinear starts. The list's distances and energies, per Cu or Mn atom, are from rougher runs with fewer k-points, on the structure relaxed from parallel spins. With the two compared states relaxed and with the full k-points, this state lies 53 meV per Cu or Mn atom below parallel spins. The list leaves out further states, from +13.7 up.", "The Mn ions lie on a symmetry axis and, by a rough count from the net moment, may have their d level partly filled, and no run started from a Jahn–Teller distortion that alternates from ion to ion. So r²SCAN+U could have missed a gap that needs such a distortion, or an order of the orbitals or charges.", "The electrons with a U may settle in several states, and this is the lowest that a search found in this cell.", "It is a half-metal, with its gap in the minority spin.", "The crystal comes out as a metal with its U, which suits insulators: a U favours moments, and an order of charges or orbitals that would open a gap can be missed."]}}